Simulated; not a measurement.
{"defect": "a vacancy of O", "place": "5.9 Å from the electrode's outer plane at interface 2, in the amorphous ZrO₂", "stack": "amorphous ZrO₂ between TiN(001) electrodes with 5.2 more O per nm²", "series": ["A vacancy of O, in a stack of amorphous ZrO₂ between TiN(001) electrodes with 5.2 more O per nm², by its depth"], "model": "The clean cell has 298 atoms and an area of 116 Å², with sides of 10.8 and 10.8 Å. It repeats the electrode and the oxide with no vacuum, so it's a shorted capacitor with two interfaces, whose outer planes of metal are 19.7 Å apart. The electrode is 5 atomic planes of rock-salt TiN(001). It has r²SCAN's lattice. The oxide has 6 O atoms beyond its formula for each interface. So thin a glass lies partly in layers along the electrodes. The learned potential PET-MAD melted the oxide and cooled it over 19 ps to its bulk's density, with springs that kept the electrode whole and the layers from mixing. r²SCAN took the lowest of 3 such stacks, tried 28 local disturbances on it (none of the last round lowered it by over 0.06 eV), and relaxed its atoms and period. It is one model, and a real interface has many structures. A barrier comes from a straight line through the oxide's inner potentials, extended towards the metal, though in a glass they can bend. ", "method": "Plane-wave PAW DFT, with waves that fade out about a cutoff of 510 eV and end at 561, a shifted 2×2×1 k-mesh and 0.2 eV of Gaussian smearing, extrapolated to none. The meta-GGA r²SCAN and the screened hybrid HSE06 each relaxed all the atoms, and the meta-GGA LAK is a single point on r²SCAN's structures. Each functional's last run had a search for lower electronic states, and a free spin unless a note says otherwise. A hybrid gives the oxide the widest gap of these, and is the least suited to the metal. The learned potential PET-MAD relaxed 11 starts at this site. r²SCAN relaxed 2 of the resulting forms and the unrelaxed site, and then the lowest with its ions moved as for a higher and a lower charge. HSE06 began from r²SCAN's lowest, from any near rival of another charge, from the unrelaxed site, and with those moves if a level lay near the Fermi level. Before r²SCAN's lowest form was chosen, another learned potential relaxed 64 distortions of the best so far, which gave no new form to try. The lattice is the clean stack's. Every formation energy includes r²SCAN's step to a 4×4×1 mesh, which is +0.13 eV. The oxide's band edges are its bulk's in the same functional, lined up by the potential at its inner atoms. A glass's lie in the tails of its bands. The cell is neutral, so any charge on the defect comes from the electrodes, whose Fermi level sets it. Every value is for this cell's 8.6 × 10¹³ defects per cm², with no correction to a lone defect. Inside the oxide that density favours smaller charges, lowers a positive defect's levels and raises a negative one's. No value has vibrations or temperature.", "known_errors": "Against 10 measured barriers for electrons, in stacks with stoichiometric interfaces, HSE06 was 1.34 eV off on average (42% of their size), mostly too low. That failed our check, as it did no better between like cases than predicting no change. Against 8 measured barriers for electrons, in stacks with oxidised interfaces, HSE06 was 0.80 eV off on average (25% of their size), mostly too low. That failed our check, as it did no better between like cases than predicting no change. A defect's shift of the barrier had the measured sign in 9 of 9 cases in HSE06, as a median over sites, though 7 of those medians were under 0.1 eV. No formation energy or size of a shift was checked. Where this model's barriers differ from a real gate's, a defect inside the oxide can take another charge there, and its energy differs by about its charge times that. In r²SCAN, doubling the cell's area (at one k-point) lowered the formation energies of charged defects inside the oxide by 0.07 to 0.21 eV in HfO₂ (four cases, averaging 3.5% of their mean size) and by 0.4 to 0.5 eV in SiO₂ (three, 23%). It moved two in amorphous Al₂O₃ by −0.1 and +0.7 eV, the second of which had rebuilt the small cell's glass, and two at an interface by up to 0.06 eV. A harder search, from other random starts, agreed within 0.02 eV in 22 of 23 sampled cases, and lowered one O vacancy in a glass by 1.4 eV (23%). Both used only PET-MAD. Further starts from another learned potential lowered 5 of 50 cases by over 0.1 eV, by a median of 0.4 eV (19%) and up to 4.8, and the method says whether this case had those. No search annealed, so a lower form can still be missed, above all in a glass.", "notes": ["In HSE06 and r²SCAN the bonding also changed over 5 Å from the defect (8 bonds), which is particular to this model, and the bands' shifts include that dipole.", "By a continuum model that is good to about a factor of two, with a charge of +2 its periodic copies raise the formation energy by roughly 0.1 eV, against a lone defect's between the same electrodes."], "conventions": "A formation energy exchanges atoms with O₂ molecules. Edges and peaks count from the Fermi level, and the near atoms' places from the defect, with z rising through the oxide from interface 1 to 2. The barrier runs from the Fermi level to the oxide's conduction edge, and HSE06's is for its own relaxed stack. The bands' shift fades towards a far electrode because the two are shorted. A peak is one in the density of Kohn–Sham states on the oxide's atoms near the defect, between −5 and +2.8 eV, and isn't a charge transition level. An orbital of both spins that lay wholly on those atoms would count as two states. The defect's charge state counts from the clean site, and is inferred from the count of electrons, the spin and the electrode's gain of Bader electrons, where those agree. Other charge states are given if they were found within 0.7 eV in r²SCAN, or 0.35 in HSE06. The electrode's gain is a tenth to four fifths of the charge, since the oxide's polarisation offsets part of it, and its outer layer can take part. The energy of moving this site's O atom elsewhere is the vacancy's formation energy plus that of the O in its new place, in a separate cell with r²SCAN's structure, so the two don't interact. A negative scavenging energy means that the electrode's interior would take it. An O that is added at the interface often takes another's site and pushes that one along it or into the oxide, so its energy depends on this model's structure.", "the_site_in_the_clean_stack_in_r²SCAN": [{"atom": "O271", "bonds_angstrom": ["Zr 2.11", "Zr 2.13", "Zr 2.19", "Zr 2.52"], "bader_charge": -1.31}], "formation_energy_eV": {"HSE06": 3.23, "LAK": 3.45, "r²SCAN": 3.44}, "inferred_charge_state": {"HSE06": "+2", "LAK": "+2", "r²SCAN": "+2"}, "scavenging_energies_eV": {"on an inner site of the electrode's N, which is pushed towards the interface or into it": {"HSE06": 3.06, "LAK": 3.49, "r²SCAN": 3.25}, "in a vacancy of N that the electrode already has": {"HSE06": -1.11, "LAK": -1.17, "r²SCAN": -1.3}}, "moving_its_O_to_the_nearer_interface_eV": {"HSE06": 2.0, "LAK": 1.7, "r²SCAN": 1.81}, "electron_barrier_of_the_clean_interface_eV": {"HSE06": 1.86, "LAK": 1.61, "r²SCAN": 1.62}, "agreement_of_the_functionals": {"formation_energy": "the same sign in all, with a spread of 0.22 eV, or 7% of its mean size"}, "relaxed_structure": {"HSE06": {"bonds_angstrom": {"Zr249": {"O243": 2.07, "O253": 2.13, "O269": 2.15, "O278": 2.18, "O213": 2.3, "O215": 2.32, "O165": 2.33, "O155": 2.4}, "Zr191": {"O246": 2.06, "O257": 2.06, "O181": 2.07, "O251": 2.16, "O159": 2.2, "O214": 2.22}, "Zr250": {"O146": 1.98, "O243": 2.03, "O168": 2.08, "O246": 2.21, "O240": 2.22, "O207": 2.32}, "Zr197": {"O261": 2.07, "O253": 2.1, "O259": 2.12, "O188": 2.13, "O274": 2.19, "O214": 2.21, "O142": 2.37}}, "distances_across_the_vacancy_angstrom": {"Zr249–Zr250": {"now": 4.01, "clean": 3.33}, "Zr191–Zr250": {"now": 3.94, "clean": 3.43}, "Zr191–Zr197": {"now": 3.66, "clean": 3.48}, "Zr249–Zr197": {"now": 4.01, "clean": 3.6}, "Zr250–Zr197": {"now": 4.45, "clean": 3.74}, "Zr249–Zr191": {"now": 4.56, "clean": 3.98}}, "new_bonds_between_host_atoms_angstrom": {"Zr141–O282": 2.38, "O146–Zr238": 2.61, "O160–Zr247": 2.79, "Zr162–O198": 2.32, "O207–Zr250": 2.32, "O209–Zr231": 2.58, "O215–Zr249": 2.32, "Zr233–O294": 2.36}, "broken_bonds_angstrom": {"Zr141–O235": 3.01, "Zr171–O207": 2.84, "O179–Zr256": 3.23, "O215–Zr247": 3.38, "O234–Zr275": 3.11, "Zr250–O259": 3.26}, "largest_move_of_a_host_atom_angstrom": {"within 5 Å": 0.97, "beyond": 0.6}, "near_atoms_angstrom": {"O246": [0.49, 1.14, 1.43], "O243": [-0.83, 1.35, -1.33], "O253": [1.04, -1.2, -1.44], "Zr191": [-0.32, -0.57, 2.25], "Zr249": [-0.78, -0.49, -2.29], "O214": [1.07, -1.91, 1.15], "Zr197": [2.53, -0.75, -0.04], "Zr250": [-0.27, 2.71, 0.07], "O159": [-2.26, 0.2, 1.56], "O269": [-1.43, -2.18, -1.12], "O259": [2.43, 1.17, -0.92], "O278": [-2.78, -0.12, -1.51], "O257": [-1.39, -2.26, 1.75], "O261": [3.04, 0.38, 1.61], "Zr242": [-0.63, -3.44, 0.26], "O165": [0.72, 0.89, -3.42], "Zr173": [-3.88, -0.24, 0.26], "O240": [1.42, 3.63, 1.19], "O181": [-1.1, 0.38, 3.92], "O251": [0.97, -1.56, 3.67], "O207": [-2.17, 3.48, -1.01], "O215": [0.43, -1.71, -3.84], "O146": [-1.21, 3.83, 1.4], "O188": [3.5, -2.17, -1.3], "O168": [0.53, 4.11, -1.25], "O155": [-1.88, 0.94, -3.87], "O274": [3.87, -1.97, 1.2], "O213": [-2.21, -1.79, -3.54], "O142": [4.75, -0.07, -0.51]}}, "r²SCAN": {"bonds_angstrom": {"Zr249": {"O243": 2.04, "O253": 2.11, "O213": 2.17, "O278": 2.19, "O269": 2.21, "O165": 2.23, "O155": 2.38}, "Zr191": {"O257": 2.05, "O246": 2.07, "O181": 2.08, "O251": 2.15, "O159": 2.2, "O214": 2.22}, "Zr250": {"O146": 1.98, "O243": 2.05, "O168": 2.06, "O246": 2.17, "O240": 2.22, "O207": 2.38}, "Zr197": {"O259": 2.09, "O261": 2.09, "O188": 2.13, "O214": 2.17, "O253": 2.18, "O274": 2.21, "O142": 2.44}}, "distances_across_the_vacancy_angstrom": {"Zr249–Zr250": {"now": 3.97, "clean": 3.35}, "Zr191–Zr250": {"now": 3.91, "clean": 3.42}, "Zr191–Zr197": {"now": 3.68, "clean": 3.45}, "Zr249–Zr197": {"now": 3.91, "clean": 3.61}, "Zr250–Zr197": {"now": 4.47, "clean": 3.74}, "Zr249–Zr191": {"now": 4.49, "clean": 4.01}}, "new_bonds_between_host_atoms_angstrom": {"Zr140–O268": 2.28, "O160–Zr247": 2.82, "O207–Zr250": 2.38, "Zr233–O294": 2.35}, "broken_bonds_angstrom": {"Zr140–O160": 3.03, "Zr250–O259": 3.22}, "largest_move_of_a_host_atom_angstrom": {"within 5 Å": 0.67, "beyond": 0.65}}}, "other_minima_without_the_electronic_search": {"HSE06": [{"eV_higher": 0.13}]}, "electrons": {"HSE06": {"oxide_edges_nearest_the_defect_in_the_clean_stack_eV": {"valence": -3.17, "conduction": 1.9}, "those_edges_as_the_layer_of_defects_shifts_them_eV": {"valence": -3.44, "conduction": 1.62}, "peaks_that_it_adds_in_that_gap": "none found", "bader_electrons_gained_by_the_electrode": 0.71, "bader_charges": {"Zr249": 2.74, "Zr191": 2.72, "Zr250": 2.7, "Zr197": 2.71}, "their_changes_from_the_clean_stack": {"Zr249": -0.01, "Zr191": -0.04, "Zr250": 0.0, "Zr197": -0.02}, "spin_on_the_near_atoms_muB": 0.0, "shift_of_the_oxide's_bands_eV_by_distance_from_that_interface": {"5 Å": -0.29, "8 Å": -0.23, "11 Å": -0.31, "13 Å": -0.22, "16 Å": -0.18}}, "LAK": {"oxide_edges_nearest_the_defect_in_the_clean_stack_eV": {"valence": -2.44, "conduction": 1.65}, "those_edges_as_the_layer_of_defects_shifts_them_eV": {"valence": -2.75, "conduction": 1.35}, "peaks_that_it_adds_in_that_gap": "none found", "bader_electrons_gained_by_the_electrode": 0.71, "bader_charges": {"Zr249": 2.73, "Zr191": 2.7, "Zr250": 2.68, "Zr197": 2.7}, "their_changes_from_the_clean_stack": {"Zr249": -0.01, "Zr191": -0.04, "Zr250": -0.02, "Zr197": -0.01}, "spin_on_the_near_atoms_muB": 0.0, "shift_of_the_oxide's_bands_eV_by_distance_from_that_interface": {"5 Å": -0.29, "8 Å": -0.35, "11 Å": -0.27, "13 Å": -0.24, "16 Å": -0.17}}, "r²SCAN": {"oxide_edges_nearest_the_defect_in_the_clean_stack_eV": {"valence": -2.34, "conduction": 1.66}, "those_edges_as_the_layer_of_defects_shifts_them_eV": {"valence": -2.64, "conduction": 1.36}, "peaks_that_it_adds_in_that_gap": "none found", "bader_electrons_gained_by_the_electrode": 0.69, "bader_charges": {"Zr249": 2.69, "Zr191": 2.67, "Zr250": 2.65, "Zr197": 2.67}, "their_changes_from_the_clean_stack": {"Zr249": -0.01, "Zr191": -0.04, "Zr250": -0.01, "Zr197": -0.01}, "spin_on_the_near_atoms_muB": 0.0, "shift_of_the_oxide's_bands_eV_by_distance_from_that_interface": {"5 Å": -0.28, "8 Å": -0.34, "11 Å": -0.27, "13 Å": -0.24, "16 Å": -0.17}}}, "run_times": ["search of the defect's forms with the learned potential PET-MAD, 5 runs (297 to 299 atoms): 159 to 571 s each on 16 vCPUs (AMD EPYC, Intel Xeon).", "relaxation with r²SCAN, 18 runs (297 to 299 atoms): 122 to 925 s each on 16 vCPUs (AMD EPYC, Intel Xeon).", "single point with r²SCAN, 11 runs (297 to 299 atoms): 236 to 1,961 s each on 32 vCPUs (AMD EPYC, AMD EPYC 9755, Intel Xeon).", "relaxation with r²SCAN, 5 runs (297 atoms): 521 to 1,670 s each on 32 vCPUs (AMD EPYC, AMD EPYC 9755, Intel Xeon).", "relaxations with a learned potential, and not DFT, 5 runs (297 to 299 atoms): 11 to 18 s each on one shared H100.", "single point with r²SCAN (297 atoms): 17 s on one H100.", "relaxation with r²SCAN (298 atoms): 19 s on one H100.", "single point with HSE06, 6 runs (297 to 299 atoms): 178 to 221 s each on one H200.", "relaxation with HSE06 (298 atoms): 37 s on one H200.", "relaxation with HSE06, 3 runs (297 to 298 atoms): 48 to 143 s each on one H100.", "single point with HSE06 (297 atoms): 168 s on one H100.", "single point with LAK, 5 runs (297 to 299 atoms): 547 to 1,305 s each on 32 vCPUs (AMD EPYC, Intel Xeon).", "single point with LAK (297 atoms): 39 s on one H100.", "survey of an interstitial's places with the learned potential PET-MAD, 2 runs (299 atoms): 156 to 189 s each on 16 vCPUs (AMD EPYC).", "single point with PBEsol, 5 runs (297 to 299 atoms): 417 to 1,235 s each on 32 vCPUs (AMD EPYC, Intel Xeon)."]}